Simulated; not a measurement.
{"formula": "Ta2FeAl3", "space_group": "P6_3/mmc", "property": "Bader charges", "method": {"name": "r²SCAN, with Bader's analysis of the density", "program": "our DFT code", "known_error": "In our tests on over 100 crystals, our DFT code's and VASP's mean charges of an element differed by 0.01 e in the median, and by about 0.3 e at most, in perchlorates, where our DFT code's match a calculation with all the electrons."}, "notes": ["A Bader charge is not an oxidation state: in a salt it's usually smaller, and in an alloy it also counts how the atoms share the space.", "Our own script averages the atoms' charges, and gives any maximum of the density on a bond between two like atoms of a non-metal or metalloid to those atoms.", "Electrons between the atoms, as in an electride, count as an atom's unless the density has a maximum there.", "The values leave out spin–orbit coupling.", "The remaining notes are on the crystal's structure and ground state.", "r²SCAN can give a metal moments that are too large, or that the real one lacks, and can choose the wrong order."], "caution": "Some of these results are doubtful; see the notes after them.", "values": {"mean_charges_e": {"Ta": 0.38, "Fe": -2.59, "Al": null}, "mean_basin_volumes_Å3": {"Ta": 17.8, "Fe": 21.4, "Al": 9.9}, "electrons_outside_the_atoms_per_formula_unit": null}, "structure": {"cell": {"a": 5.058, "c": 8.041}, "sites": [["Ta", "4f", "1/3", "2/3", 0.0647], ["Fe", "2a", 0, 0, 0], ["Al", "6h", 0.8325, 0.665, 0.25]], "relaxed_in": "r²SCAN", "starting_structure": "a calculated one from the Open Quantum Materials Database"}, "ground_state": {"method": "r²SCAN", "program": "our DFT code", "energy_above_hull_meV_per_atom": 0, "magnetic_order": "antiferromagnetic"}, "notes_on_the_results": {"notes": ["The density has maxima away from the nuclei, whose 0.63 electrons per formula unit belong to no atom.", "Some are so faint that a small change of the density could remove them. Al has +0.82 e with them and about +0.61 without, so its charge is not settled.", "The basins leave out 3% of the cell, where the density is under 0.001 electrons per bohr³ or belongs to no atom."]}, "run_times": {"this_property": ["Our DFT code, r²SCAN single point with Bader charges (12 atoms, 600 k-points, spin-polarised): 38 s on 16 vCPUs (AMD EPYC)."]}}